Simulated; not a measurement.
{"formula": "CsCaCuCl4", "space_group": "P2_1/m", "property": "relaxed structure and formation energy", "method": {"name": "r²SCAN+rVV10", "program": "dft"}, "notes": ["A learned potential took the relaxation's first steps, and DFT finished it. No distortion of lower symmetry was looked for, except any that an order of spins or orbitals brings, so the crystal may be unstable against one.", "The hull is built from a list of measured and predicted phases of these elements, in the same method. Most of those were relaxed by a learned potential and then loosely by DFT, which in a few left the potential's cell as it was.", "In our tests the cohesive energies of 22 transition metals missed by 0.4 eV per atom on average, and a compound carries its elements' errors in proportion.", "A label such as Cl1 counts that element's sites, in the structure's order.", "The formation energy is relative to bcc Cs, fcc Ca, fcc Cu and Cl₂ molecules.", "Our list of phases has no other structure of this formula, so none was compared.", "r²SCAN binds monovalent Cu in halides too weakly against divalent Cu and the metal, by 0.3 to 0.5 eV for each Cu atom in our tests against measurement. So it makes the real CuCl, CuBr and CuI unstable, and halides with less Cu too stable.", "r²SCAN+rVV10 puts Cu's and Ag's filled d levels too high, so such a compound's gap is typically 1 to 2 eV too narrow, and can close."], "structure": {"cell": {"a": 6.274, "b": 6.872, "c": 9.101, "beta": 108.22}, "sites": [["Cs", "2e", 0.1855, 0.25, 0.4437], ["Ca", "2e", 0.6713, 0.25, 0.9489], ["Cu", "2e", 0.1107, 0.25, 0.8242], ["Cl", "2e", 0.1192, 0.25, 0.0756], ["Cl", "2e", 0.7571, 0.25, 0.6596], ["Cl", "4f", 0.3353, 0.5091, 0.7985]], "relaxed_in": "r²SCAN+rVV10", "before_relaxation": {"source": "a calculated one from the Alexandria database", "space_group": "P2_1/m", "cell": {"a": 6.469, "b": 7.072, "c": 9.331, "beta": 109.22}, "sites": [["Cs", "2e", 0.195, 0.25, 0.442], ["Ca", "2e", 0.6682, 0.25, 0.9497], ["Cu", "2e", 0.1107, 0.25, 0.827], ["Cl", "2e", 0.1075, 0.25, 0.0739], ["Cl", "2e", 0.7545, 0.25, 0.6679], ["Cl", "4f", 0.3317, 0.5044, 0.8035]]}}, "values": {"formation_energy_eV_per_atom": -2.058, "energy_above_hull_meV_per_atom": 45, "cohesive_energy_eV_per_atom": 3.83, "band_gap_eV": 3.22, "gap_is_direct": false, "least_direct_gap_eV": 3.28, "density_g_per_cm3": 3.37, "volume_Å3_per_atom": 26.62, "magnetic_order": "none", "dimensions_of_bonding": 3, "is_polar": false, "nearest_neighbours_Å": {"Cu–Cl": 2.26, "Ca–Cl": 2.68, "Cs–Cl": 3.24}, "neighbours": {"Cs": "9 Cl at 3.24 to 3.79 Å and 1 Cu at 3.64 Å", "Ca": "6 Cl at 2.68 to 2.85 Å [CaCl₆ trigonal prism]", "Cu": "4 Cl (1 at 2.26, 1 at 2.27 and 2 at 2.33 Å) [CuCl₄ tetrahedron, angles 100 to 116°]", "Cl1": "1 Cu at 2.27 Å, 1 Ca at 2.68 Å and 1 Cs at 3.24 Å", "Cl2": "1 Cu at 2.26 Å, 1 Ca at 2.85 Å and 4 Cs (1 at 3.51, 2 at 3.61 and 1 at 3.79 Å)", "Cl3": "1 Cu at 2.33 Å, 2 Ca at 2.77 and 2.84 Å and 2 Cs at 3.55 and 3.71 Å"}, "shortest_distances_of_other_pairs_Å": {"Ca–Cu": 3.29}, "lowest_mixture_of_other_formulas": [{"formula": "CsCaCl3", "space_group": "Pm-3m", "share_of_atoms": 0.714, "formation_energy_eV_per_atom": -2.691, "structure_is_from": "the Materials Project"}, {"formula": "Cu3Cl4", "space_group": "I-42m", "share_of_atoms": 0.25, "formation_energy_eV_per_atom": -0.725, "structure_is_from": "OQMD"}, {"formula": "Cu", "share_of_atoms": 0.036}], "energy_above_that_mixture_meV_per_atom": 45}, "notes_on_the_results": {"notes": ["Through its 6 Cl, Ca shares edges with 2 Ca and 2 Cu, and corners with 2 Cu. Through its 4 Cl, Cu shares edges with 2 Ca, and corners with 2 Ca. That count leaves out Cs.", "No moments survive from a start with parallel spins.", "The band gap is indirect, from the zone-boundary point k = (0.5, 0, −0.5) to Γ. The least direct gap lies at Γ. Here k is in the reciprocal axes of the conventional cell."], "on_the_method": {"known_error": "On compounds with a large volume per atom in our tests, it missed measured formation enthalpies by 0.06 eV per atom and volumes by 1.7% on average. Its competing phases and elements may have used any of our builds. Put on one zero, their energies agreed within 0.13 meV per atom in nine of ten, but about one magnetic run in fifty ended in another state."}}, "run_times": {"relaxation_and_ground_state": ["The learned potential PET-MAD, first guess at the structure, which DFT may not use (14 atoms): 8 s on 4 vCPUs (AMD EPYC).", "r²SCAN+rVV10 single point (14 atoms, 24 k-points, spin-polarised): 31 s on 4 vCPUs (Intel Xeon).", "r²SCAN+rVV10 single point (14 atoms, 96 k-points): 13 s on 16 vCPUs (Intel Xeon).", "r²SCAN+rVV10 relaxation (14 atoms, 24 k-points, 5 steps): 13 s on 16 vCPUs (Intel Xeon).", "r²SCAN+rVV10 single point with band energies, 2 runs (14 atoms, 24 k-points): 12 s (bands at 84 k-points) and 13 s (bands at 26 k-points) on 16 vCPUs (Intel Xeon).", "Together these used 16 vCPU-minutes."]}}